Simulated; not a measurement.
{"material": "Al0.75Sc0.25N with Zr on 6.25% of the cation sites and compensating vacancies on 2.08% of the cation sites, as a (0001) film at +3% biaxial strain", "series": ["Al0.75Sc0.25N with 3 X on cation sites and 1 cation vacancy, in a cell of 48 formula units, as a film at +3% strain: the element X changes", "Al0.75Sc0.25N with 3 Zr on cation sites and 1 cation vacancy, in a cell of 48 formula units, as a film: the strain changes"], "method": "Plane-wave PAW DFT in our DFT code, with static nuclei, in a neutral periodic cell of 48 formula units, Al32Sc12Zr3N48. Structures were searched with the learned potential PET-MAD, which also proposed the steps, and relaxed on r²SCAN+rVV10's forces at the k-point (¼, ¼, ¼). Values in r²SCAN, PBEsol and LDA are each relaxed again in that functional, on its own lattice, and HSE06's are single points on the r²SCAN+rVV10 structures. Energies, gaps and charges are taken on four k-points that include Γ, after a search for lower electronic states, which also tries spin in the main method, and in the others if the gap is narrow. A gap is between the last filled and the first empty level there, a defect's included. The smooth cutoff is centred at 570 eV, or 510 eV in HSE06. The film is a bulk cell with no surfaces, whose plane is held at this strain from the same composition's stress-free wurtzite phase (positive is tensile). Its height is free. The cations are in one fixed quasi-random arrangement. Coordinations are Hoppe's effective ones, with their weighted bond lengths. PET-MAD tried each compensating vacancy or guest anion on each site in turn, separately in each stress-free phase. The layered structure is the wurtzite's own cell, relaxed with each column's mean buckling held at zero, so it needn't be a minimum. Two cells' levels are lined up by the mean electrostatic potential at their N atoms. There is no vibrational, surface or interface energy.", "known_errors": ["The checks against measurements give mean differences, for r²SCAN+rVV10 unless another method is named. Our marks were set beforehand. A value's is in brackets, and changes between compositions or stresses have to be within 50% of their size, with 80% going the right way.", "The lattice constant a, against AlScN and GaScN films: 0.8% off on 13 values (mark 1%); the changes are 31% off; 9 of 9 go the right way. This met our marks.", "The ratio c/a, against AlScN, AlBN, GaScN and ZnMgO films: 0.9% off on 20 values (mark 1.5%); the changes are 33% off; 12 of 12 go the right way. This met our marks.", "The HSE06 gap, against AlScN, AlBN, AlYN and ZnMgO films: 12% off on 13 values (mark 10%); the changes are 39% off; 7 of 8 go the right way. This missed our marks.", "The dopant's share past which rock salt is lower than wurtzite, against where it first appears in films: 33% off on 4 values (mark 25%). This missed our marks. It's 49% against 35 to 40% in AlScN, 37% against 58% in ZnMgO, and 19% against 30% in AlCrN.", "Other dopants weren't checked, nor the effects of vacancies or strain.", "VASP's r²SCAN+rVV10 differs by 1% on 7 energies (of 339 meV per formula unit on average).", "In undoped crystals, on 33 energies (of 350 meV per formula unit on average), the differences from the RPA are 3% for r²SCAN+rVV10, 5% for r²SCAN, 9% for PBEsol, 6% for LDA and 4% for HSE06.", "A doped cell's stress-free phases are searched twice, the second time harder. So a lower form may remain.", "Another quasi-random arrangement of the dopants changed 36 energies between phases by 5% on average, and 27 meV per formula unit at most."], "energy_over_the_wurtzite_phase_meV_per_formula_unit": {"layered hexagonal (held flat)": {"r²SCAN+rVV10": 61.3, "r²SCAN": 70.0, "PBEsol": 34.0, "LDA": 28.6, "HSE06": 60.3, "methods_agree_on_the_sign": "yes"}}, "lowest_of_these": {"r²SCAN+rVV10": "wurtzite", "r²SCAN": "wurtzite", "PBEsol": "wurtzite", "LDA": "wurtzite", "HSE06": "wurtzite"}, "changes": {"from": "Al0.75Sc0.25N with Zr on 6.25% of the cation sites and compensating vacancies on 2.08% of the cation sites, as a (0001) film at 0% biaxial strain", "the layered hexagonal (held flat) phase's energy over the wurtzite phase's, in meV per formula unit": {"r²SCAN+rVV10": -139.3, "r²SCAN": -139.2, "PBEsol": -124.6, "LDA": -126.7, "HSE06": -136.6, "methods_agree_on_the_sign": "yes"}, "the wurtzite phase's gap, in eV": {"r²SCAN+rVV10": -0.06, "r²SCAN": -0.08, "PBEsol": -0.24, "LDA": -0.28, "HSE06": -0.06, "methods_agree_on_the_sign": "yes"}, "the wurtzite phase's last filled and first empty levels, in eV": {"HSE06": [-0.03, -0.1]}}, "phases": {"wurtzite": {"search": "PET-MAD relaxed 17 starts, of which 16 kept this phase, and r²SCAN+rVV10 refined 1.", "r²SCAN+rVV10": {"a_A": 3.374, "c_A": 4.732, "c_over_a": 1.403, "mean_u": 0.4234, "least_and_most_buckling_of_a_column_A": [0.05, 0.47], "volume_per_cation_site_A3": 23.33, "by_element": {"Al": {"coordination": 3.9, "bond_A": 1.924, "bader_charge_e": 2.49}, "Sc": {"coordination": 4.3, "bond_A": 2.123, "bader_charge_e": 1.9}, "Zr": {"coordination": 4.6, "bond_A": 2.123, "bader_charge_e": 2.33}, "N": {"coordination": 3.8, "bond_A": 1.969, "bader_charge_e": -2.28}}, "mean_stress_in_the_plane_GPa": 7.7}, "r²SCAN": {"a_A": 3.377, "c_A": 4.761}, "PBEsol": {"a_A": 3.382, "c_A": 4.673}, "LDA": {"a_A": 3.358, "c_A": 4.617}, "gap_eV": {"r²SCAN+rVV10": 2.71, "r²SCAN": 2.71, "PBEsol": 2.16, "LDA": 2.09, "HSE06": 3.53}, "lowest_sites_found": [{"what": "cation vacancy", "bonded_sites": ["N", "N", "N", "N"], "nearest_dopant_A": 3.1}]}, "layered hexagonal (held flat)": {"r²SCAN+rVV10": {"a_A": 3.374, "c_A": 4.368, "c_over_a": 1.295, "mean_u": 0.5, "least_and_most_buckling_of_a_column_A": [0.0, 0.0], "volume_per_cation_site_A3": 21.53, "by_element": {"Al": {"coordination": 4.2, "bond_A": 1.936, "bader_charge_e": 2.51}, "Sc": {"coordination": 4.7, "bond_A": 2.093, "bader_charge_e": 1.88}, "Zr": {"coordination": 4.7, "bond_A": 2.086, "bader_charge_e": 2.31}, "N": {"coordination": 4.1, "bond_A": 1.978, "bader_charge_e": -2.29}}, "mean_stress_in_the_plane_GPa": -6.2}, "r²SCAN": {"a_A": 3.377, "c_A": 4.38}, "PBEsol": {"a_A": 3.382, "c_A": 4.349}, "LDA": {"a_A": 3.358, "c_A": 4.305}, "gap_eV": {"r²SCAN+rVV10": 1.95, "r²SCAN": 1.97, "PBEsol": 1.56, "LDA": 1.52, "HSE06": 2.74}, "last_filled_and_first_empty_levels'_shifts_from_the_wurtzite_phase_eV": {"HSE06": [0.64, -0.15]}}}, "r²SCAN+rVV10_structure_of_the_wurtzite_phase": {"cell_A": [[10.122, 0.0, 0.0], [0.0, 11.688, 0.0], [0.0, 0.0, 9.464]], "fractional_positions": {"Al": "0.9985 0.0037 0.0068; 0.1608 0.2502 0.0040; 0.0008 0.1610 0.2546; 0.1652 0.4051 0.2506; 0.9968 0.0002 0.5063; 0.1516 0.2527 0.5045; 0.9963 0.1639 0.7581; 0.1643 0.4178 0.7571; 0.0011 0.4909 0.0032; 0.1575 0.9223 0.2573; 0.0078 0.4977 0.5020; 0.1590 0.7550 0.5151; 0.9922 0.6677 0.7582; 0.1585 0.9228 0.7538; 0.3304 0.1712 0.2654; 0.5031 0.4054 0.2725; 0.5069 0.2399 0.5029; 0.3324 0.4953 0.0102; 0.5034 0.7554 0.0033; 0.5076 0.9231 0.2598; 0.5086 0.7618 0.5090; 0.5011 0.9154 0.7534; 0.8394 0.2440 0.0092; 0.6669 0.1594 0.2571; 0.6730 0.9978 0.5111; 0.8392 0.2334 0.5009; 0.6744 0.1591 0.7540; 0.8320 0.7575 0.0015; 0.8335 0.9249 0.2599; 0.8341 0.7587 0.5092; 0.6741 0.6791 0.7365; 0.8427 0.9174 0.7537", "Sc": "0.1633 0.7540 0.9768; 0.3282 0.0045 0.9985; 0.4990 0.2524 0.9898; 0.3295 0.9932 0.4875; 0.3249 0.1691 0.7301; 0.5058 0.4186 0.7079; 0.3358 0.6747 0.2389; 0.3263 0.4971 0.4788; 0.3375 0.6664 0.7364; 0.6729 0.9965 0.9894; 0.8285 0.4072 0.2654; 0.6641 0.6693 0.2640", "Zr": "0.0001 0.6692 0.2398; 0.8380 0.4125 0.7156; 0.6661 0.5053 0.9800", "N": "0.9982 0.0017 0.2071; 0.1644 0.2443 0.2069; 0.0023 0.1581 0.4536; 0.1522 0.4077 0.4480; 0.0004 0.0038 0.7057; 0.1404 0.2604 0.7042; 0.9996 0.1659 0.9593; 0.1659 0.4167 0.9603; 0.0090 0.4913 0.2045; 0.1633 0.7665 0.2004; 0.0012 0.6661 0.4626; 0.1454 0.9092 0.4577; 0.0127 0.5112 0.7060; 0.1500 0.7575 0.7237; 0.9825 0.6555 0.9660; 0.1526 0.9282 0.9532; 0.3302 0.0042 0.2326; 0.5002 0.2425 0.2198; 0.3252 0.1755 0.4727; 0.4917 0.3967 0.4718; 0.3302 0.9868 0.7141; 0.5166 0.2367 0.7090; 0.3177 0.1764 0.9513; 0.4880 0.4246 0.9468; 0.3335 0.4849 0.2196; 0.5015 0.7685 0.2053; 0.3316 0.6888 0.4745; 0.5157 0.9200 0.4607; 0.3181 0.4940 0.7000; 0.5131 0.7584 0.7095; 0.3448 0.6600 0.9744; 0.4961 0.9103 0.9528; 0.6691 0.0002 0.2117; 0.8335 0.2326 0.2113; 0.6707 0.1584 0.4587; 0.8611 0.3966 0.4832; 0.6718 0.9951 0.7170; 0.8336 0.2287 0.7015; 0.6818 0.1714 0.9537; 0.8471 0.4039 0.9599; 0.6528 0.4909 0.2072; 0.8348 0.7670 0.2045; 0.6714 0.6939 0.4736; 0.8366 0.9213 0.4615; 0.6787 0.5165 0.7428; 0.8411 0.7559 0.7099; 0.6689 0.6865 0.9593; 0.8520 0.9128 0.9525"}}, "run_times": ["one phase's search with PET-MAD, and its r²SCAN+rVV10 relaxations in our DFT code, 2 runs (95 atoms): 313 to 456 s each on 8 vCPUs (AMD EPYC).", "one phase's r²SCAN+rVV10 relaxations in our DFT code as a clamped film, with starts and steps from PET-MAD (95 atoms): 167 s on 8 vCPUs (Intel Xeon).", "one route's r²SCAN+rVV10 relaxations and elastic bands in our DFT code, with starts and steps from PET-MAD (95 atoms): 227 s on 8 vCPUs (AMD EPYC 9755).", "r²SCAN+rVV10 single points in our DFT code, with a search for lower electronic states and Bader charges (95 atoms): 240 s on 8 vCPUs (AMD EPYC 9755).", "the phases, bands and saddle relaxed again in r²SCAN, in our DFT code, with steps from PET-MAD (95 atoms): 147 s on 8 vCPUs (AMD EPYC 9755).", "r²SCAN single points in our DFT code, with a search for lower electronic states (95 atoms): 98 s on 8 vCPUs (AMD EPYC 9755).", "the phases, bands and saddle relaxed again in PBEsol, in our DFT code, with steps from PET-MAD (95 atoms): 120 s on 8 vCPUs (AMD EPYC 9755).", "PBEsol single points in our DFT code, with a search for lower electronic states (95 atoms): 25 s on 8 vCPUs (AMD EPYC 9755).", "the phases, bands and saddle relaxed again in LDA, in our DFT code, with steps from PET-MAD (95 atoms): 103 s on 8 vCPUs (AMD EPYC 9755).", "LDA single points in our DFT code, with a search for lower electronic states (95 atoms): 24 s on 8 vCPUs (AMD EPYC 9755).", "HSE06 single points in our DFT code, with a search for lower electronic states (95 atoms): 16 s on one H100."]}